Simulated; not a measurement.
{"formula": "Mg4FeRh5", "space_group": "P4/mmm", "property": "electric field gradients and quadrupole couplings", "method": {"name": "r²SCAN", "program": "dft", "known_error": "In our tests on 74 crystals, none a known magnet or with a U, 83 quadrupole couplings lay typically 10% from the measured ones, but small ones can be far off, and in four salts with nearly degenerate d orbitals Fe's Mössbauer splittings were mostly 1.6 to 3 times too large."}, "notes": ["The gradients are for atoms at rest. Vzz is the tensor's principal value of largest size. A coupling is the size of eQVzz/h, for the isotope's tabulated quadrupole moment Q (Stone, IAEA, INDC(NDS)-0833, 2021). A site's number counts its element's sites in the structure's order.", "The gradients are those of the magnetic state, whose order, uneven filling of the orbitals or slight distortion can give a site a gradient or an asymmetry that the structure's symmetry forbids. Where it makes a site's atoms differ, the largest is given. An NQR line leaves out the hyperfine field of that order, which would split it.", "The remaining notes are on the crystal's structure and ground state.", "r²SCAN puts the magnetic metals Cr, Fe and Co too low in energy beside many of their compounds, so one that has been made can seem unstable, most of all where that element is among its competing phases.", "r²SCAN can give a metal moments that are too large, or that the real one lacks, and can choose the wrong order."], "caution": "Some of these results are doubtful; see the notes after them.", "structure": {"cell": {"a": 3.065, "c": 15.384}, "sites": [["Mg", "2g", 0, 0, 0.1975], ["Mg", "2g", 0, 0, 0.3987], ["Fe", "1a", 0, 0, 0], ["Rh", "1d", 0.5, 0.5, 0.5], ["Rh", "2h", 0.5, 0.5, 0.0921], ["Rh", "2h", 0.5, 0.5, 0.2972]], "relaxed_in": "r²SCAN", "starting_structure": "a calculated one from the Alexandria database"}, "values": {"sites": {"Mg1": {"Vzz_1e21_V_per_m2": -0.02}, "Mg2": {"Vzz_1e21_V_per_m2": -0.03}, "Fe": {"Vzz_1e21_V_per_m2": -0.41, "asymmetry": 0.0}, "Rh1": {"Vzz_1e21_V_per_m2": 1.04, "asymmetry": 0.0}, "Rh2": {"Vzz_1e21_V_per_m2": 0.2, "asymmetry": 0.0}, "Rh3": {"Vzz_1e21_V_per_m2": 1.39, "asymmetry": 0.0}}}, "ground_state": {"method": "r²SCAN", "program": "dft", "energy_above_hull_meV_per_atom": 3, "magnetic_order": "ferromagnetic"}, "notes_on_the_results": {"notes": ["At Mg2, a coarser mesh of k-points changes the gradient by 18%.", "At Fe, Rh1, Rh2 and Rh3, a coarser mesh of k-points may change the gradient by up to a quarter, or by 0.04 × 10²¹ V/m² where it is small.", "At Mg1 the asymmetry comes out as 0.00, with Vzz along c, and 25Mg's coupling and highest NQR line as 0.078 and 0.023 MHz. Only Vzz is given as a value, and it shows only that the gradient is near zero, since in a metal so small a one may be mostly the k-mesh's noise.", "At Mg2 the asymmetry comes out as 0.00, with Vzz along c, and 25Mg's coupling and highest NQR line as 0.142 and 0.043 MHz. Only Vzz is given as a value, and it shows only that the gradient is near zero, since in a metal so small a one may be mostly the k-mesh's noise."]}, "run_times": {"this_property": ["r²SCAN single point with electric field gradients, 2 runs (10 atoms, spin-polarised): 37 s (1,350 k-points) and 65 s (2,888 k-points) on 16 vCPUs (AMD EPYC)."]}}